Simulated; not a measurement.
{"formula": "Cu3AuS2", "space_group": "R-3m", "property": "relaxed structure and formation energy", "method": {"name": "r²SCAN", "program": "dft", "known_error": "On compounds other than oxides and halides in our tests, it missed measured formation enthalpies by 0.06 eV per atom and volumes by 1.6% on average. Its competing phases and elements may have used any of our builds. Put on one zero, their energies agreed within 0.13 meV per atom in nine of ten, but about one magnetic run in fifty ended in another state."}, "notes": ["A learned potential took the relaxation's first steps, and DFT finished it. No distortion of lower symmetry was looked for, except any that an order of spins or orbitals brings, so the crystal may be unstable against one.", "The values with spin–orbit coupling rest on a further run, with no atom moved. All the others leave it out.", "The hull is built from a list of measured and predicted phases of these elements, in the same method. Most of those were relaxed by a learned potential and then loosely by DFT, which in a few left the potential's cell as it was.", "In our tests the cohesive energies of 22 transition metals missed by 0.4 eV per atom on average, and a compound carries its elements' errors in proportion.", "The formation energy is relative to fcc Cu, fcc Au and orthorhombic S₈.", "r²SCAN puts Cu's and Ag's filled d levels too high, so such a compound's gap is typically 0.6 to 1.1 eV too narrow, and can close.", "With spin–orbit coupling a gap in r²SCAN is usually too narrow, so it needn't be nearer the real one than the gap without."], "values": {"formation_energy_eV_per_atom": -0.124, "energy_above_hull_meV_per_atom": 99, "cohesive_energy_eV_per_atom": 3.63, "band_gap_eV": 1.78, "gap_is_direct": true, "least_direct_gap_eV": 1.78, "density_g_per_cm3": 5.99, "volume_Å3_per_atom": 20.86, "magnetic_order": "none", "formation_energy_with_spin_orbit_eV_per_atom": -0.117, "band_gap_with_spin_orbit_eV": 1.56, "least_direct_gap_with_spin_orbit_eV": 1.56, "dimensions_of_bonding": 3, "is_polar": false, "nearest_neighbours_Å": {"Cu–S": 2.12, "Au–S": 2.3}, "neighbours": {"Cu": "2 S at 2.12 Å (180° apart)", "Au": "2 S at 2.30 Å (180° apart)", "S": "3 Cu at 2.12 Å and 1 Au at 2.30 Å [SCu₃Au tetrahedron]"}, "shortest_distances_of_other_pairs_Å": {"Cu–Cu": 3.47, "Cu–Au": 3.47}, "lowest_mixture_of_other_formulas": [{"formula": "Cu3S2", "space_group": "P-42_1m", "share_of_atoms": 0.833, "formation_energy_eV_per_atom": -0.267, "structure_is_by_analogy": true}, {"formula": "Au", "share_of_atoms": 0.167}], "energy_above_that_mixture_meV_per_atom": 99}, "structure": {"cell": {"a": 6.947, "c": 8.984}, "sites": [["Cu", "9d", 0.5, 0, 0.5], ["Au", "3b", 0, 0, 0.5], ["S", "6c", 0, 0, 0.244]], "relaxed_in": "r²SCAN", "before_relaxation": {"source": "a calculated one from the Alexandria database", "space_group": "R-3m", "cell": {"a": 7.017, "c": 9.065}, "sites": [["Cu", "9d", 0.5, 0, 0.5], ["Au", "3b", 0, 0, 0.5], ["S", "6c", 0, 0, 0.2436]]}}, "notes_on_the_results": {"notes": ["Another structure of this formula, one built by analogy in space group R32, lies 33 meV per atom below the crystal. That structure has a formation energy of −0.157 eV per atom and 18.9 Å³ per atom, and is listed with 6 atoms in its primitive cell. On its own mesh of k-points, that structure's gap is 1.3 eV in r²SCAN.", "The relaxed crystal is itself among the listed phases, one built by analogy.", "No moments survive from a start with parallel spins.", "The band gap is direct, at Γ."]}, "run_times": {"relaxation_and_ground_state": ["The learned potential PET-MAD, first guess at the structure, which DFT may not use (6 atoms): 11 s on 4 vCPUs (Intel Xeon).", "r²SCAN single point, 3 runs (6 atoms): from 6 s (54 k-points) to 10 s (500 k-points) on 4 vCPUs, summing to 25 s.", "r²SCAN relaxation (6 atoms, 108 k-points, 5 steps): 11 s on 4 vCPUs (Intel Xeon).", "r²SCAN single point with band energies, 4 runs (6 atoms, 108 k-points): from 6 s (bands at 3 k-points) to 10 s (bands at 69 k-points) on 4 vCPUs, summing to 29 s.", "r²SCAN+SOC single point with band energies (6 atoms, 54 k-points, bands at 9 k-points): 11 s on 4 vCPUs (Intel Xeon).", "r²SCAN+SOC single point with band energies (6 atoms, 54 k-points, with a search for the band edges over many further k-points): 6 s on 16 vCPUs (AMD EPYC).", "Together these used 7.4 vCPU-minutes."]}}